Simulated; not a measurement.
{"formula": "LaY2P", "space_group": "R-3m", "property": "Bader charges", "method": {"name": "r²SCAN+rVV10, with Bader's analysis of the density", "program": "our DFT code", "known_error": "In our tests on over 100 crystals, our DFT code's and VASP's mean charges of an element differed by 0.01 e in the median, and by about 0.3 e at most, in perchlorates, where our DFT code's match a calculation with all the electrons."}, "notes": ["A Bader charge is not an oxidation state: in a salt it's usually smaller, and in an alloy it also counts how the atoms share the space.", "Our own script averages the atoms' charges, and gives any maximum of the density on a bond between two like atoms of a non-metal or metalloid to those atoms.", "The remaining notes are on the crystal's structure and ground state.", "r²SCAN+rVV10 can give a metal moments that are too large, or that the real one lacks, and can choose the wrong order."], "caution": "Some of these results are doubtful; see the notes after them.", "values": {"mean_charges_e": null}, "structure": {"cell": {"a": 3.845, "c": 28.985}, "sites": [["La", "3a", 0, 0, 0], ["Y", "6c", 0, 0, 0.2224], ["P", "3b", 0, 0, 0.5]], "relaxed_in": "r²SCAN+rVV10", "starting_structure": "a calculated one from the Alexandria database"}, "ground_state": {"method": "r²SCAN+rVV10", "program": "our DFT code", "energy_above_hull_meV_per_atom": 110, "magnetic_order": "antiferromagnetic"}, "notes_on_the_results": {"notes": ["A run for this analysis departs from the ground state's: a moment differs by 0.27 μB. So one of the two isn't converged, or they are in different states. For that reason its figures, which follow, don't count as the crystal's values.", "Bader charges, in e, as each element's mean: La −0.52, Y +1.32 and P −2.13.", "The atoms' regions have mean volumes, in Å³, of: La 49.3, Y 21.9 and P 30.7."]}, "run_times": {"this_property": ["Our DFT code, r²SCAN+rVV10 single point with Bader charges, 2 runs (8 atoms, 1,323 k-points, spin-polarised): 98 s to 1.9 min each on 16 vCPUs (Intel Xeon)."]}}